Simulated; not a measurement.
{"formula": "C28H14Cl2N4", "space_group": "P-1", "property": "orbital make-up of the electronic states", "method": {"name": "r²SCAN+rVV10, with Löwdin's projections of the states", "program": "our DFT code", "known_error": "In our tests on 61 crystals, our DFT code and VASP agreed within 0.05 eV on a centre and 1 point on a share nine times in ten, but another choice of orbitals often changes a share by 10 to 60% of itself, and typically moves a centre by 0.1 eV, or by 0.3 for an early metal's d and 0.7 for a metal's p."}, "notes": ["Our DFT code projects the states on free atoms' orbitals, made orthogonal by Löwdin's method, and our own script averages over energy, so counts and shares are approximate.", "A shell's centre is the mean energy of the middle 80% of its filled states, over all its element's atoms, and its marks are the means around their 10% and 90% points. Its count includes its share of the bonds, so a formally empty shell has one too.", "Energies are from the valence-band top, and states are counted down to −12 eV. A shell may have gaps between its marks, so its centre is a mean and needn't be a level. Weight in a distant band can pull a mark far out, and the centre too.", "The shares of the highest filled and the lowest empty state are means over any states that are degenerate with them. Those within 0.3 eV can differ, since a flatter band nearby can outweigh that state.", "The rest of the states lies in shells that aren't named, such as most elements' outer s, or in no orbital, as between the atoms."], "caution": "Some of these results are doubtful; see the notes after them.", "values": {"filled_shells": {"C 2p": {"electrons_per_atom": 2.6, "centre_eV": -5.54, "lower_mark_eV": -9.9, "upper_mark_eV": -2.0}, "H 1s": {"electrons_per_atom": 0.7, "centre_eV": -6.43, "lower_mark_eV": -10.0, "upper_mark_eV": -3.8}, "N 2p": {"electrons_per_atom": 3.5, "centre_eV": -4.02, "lower_mark_eV": -8.1, "upper_mark_eV": -1.8}, "Cl 3p": {"electrons_per_atom": 5.0, "centre_eV": -4.2, "lower_mark_eV": -7.5, "upper_mark_eV": -2.3}}, "shares_within_0.3_eV_of_the_valence_band_top_percent": {"C 2p": 89, "N 2p": 10, "Cl 3p": 1, "the rest": 1}, "shares_within_0.3_eV_of_the_conduction_band_bottom_percent": {"C 2p": 57, "N 2p": 39, "Cl 3p": 3, "the rest": 1}, "shares_of_the_highest_filled_state_percent": {"C 2p": 98, "N 2p": 1, "the rest": 1}, "shares_of_the_lowest_empty_state_percent": {"N 2p": 48, "C 2p": 47, "Cl 3p": 3, "the rest": 2}}, "structure": {"cell": {"a": 7.16, "b": 7.974, "c": 9.803, "alpha": 67.23, "beta": 78.04, "gamma": 86.92}, "sites": [["C", "2i", 0.0051, 0.2426, 0.242], ["C", "2i", 0.0263, 0.9514, 0.8719], ["C", "2i", 0.0678, 0.1709, 0.9816], ["C", "2i", 0.0944, 0.1252, 0.8593], ["C", "2i", 0.2347, 0.756, 0.3973], ["C", "2i", 0.2826, 0.7306, 0.2616], ["C", "2i", 0.2924, 0.9131, 0.4062], ["C", "2i", 0.3694, 0.6878, 0.9711], ["C", "2i", 0.3885, 0.8625, 0.1311], ["C", "2i", 0.4057, 0.0467, 0.2797], ["C", "2i", 0.4176, 0.6658, 0.8338], ["C", "2i", 0.434, 0.8399, 0.988], ["C", "2i", 0.4536, 0.0231, 0.1398], ["C", "2i", 0.47, 0.2049, 0.2897], ["H", "2i", 0.118, 0.3023, 0.9704], ["H", "2i", 0.1478, 0.6539, 0.4953], ["H", "2i", 0.2321, 0.6069, 0.2583], ["H", "2i", 0.2522, 0.9369, 0.5099], ["H", "2i", 0.2808, 0.5836, 0.0659], ["H", "2i", 0.3666, 0.5458, 0.8245], ["H", "2i", 0.4293, 0.2218, 0.3965], ["N", "2i", 0.0505, 0.3788, 0.2468], ["N", "2i", 0.0526, 0.9141, 0.749], ["Cl", "2i", 0.2145, 0.2716, 0.6866]], "relaxed_in": "r²SCAN+rVV10", "starting_structure": "a measured one from the Crystallography Open Database"}, "ground_state": {"method": "r²SCAN+rVV10", "program": "our DFT code", "energy_above_hull_meV_per_atom": 317, "magnetic_order": "none"}, "notes_on_the_results": {"notes": ["What a shell has below the lowest energy that is counted, as in the 2s bands of N, O and F, is left out, so its count can be short. That limit may run through a band here, so the marks and centres of H 1s may depend on it.", "The remaining notes are on the crystal's structure and ground state.", "Its volume ends 6% smaller than in the measured structure from which it began. The calculation leaves out thermal and zero-point expansion.", "In r²SCAN+rVV10, a gap as narrow as this crystal's is often half the real one, or less."]}, "run_times": {"this_property": ["Our DFT code, r²SCAN+rVV10 single point with density of states (48 atoms, 4×4×4 k-mesh, 448-point k-mesh for the density of states): 1.9 min on 16 vCPUs (AMD EPYC)."]}}